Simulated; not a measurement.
{"formula": "Cu2Ga2Te3S", "space_group": "C2", "property": "piezoelectric response", "method": {"name": "r²SCAN+rVV10, from the Berry phases and stresses of strained cells, the Born charges and the vibrations at Γ, at 0 K, with the response to a field in r²SCAN", "program": "dft", "known_error": "In our tests of r²SCAN on three crystals like wurtzite, d₃₃ was 2 to 20% from the measured one, and a soft crystal's coefficients, or those whose electrons' and atoms' parts largely cancel, can be much further off."}, "notes": ["The coefficients are the independent ones of one domain, in Voigt's notation, with x along a and y in the plane of a and b. e is for a held strain, and d for a free crystal.", "The values leave out spin–orbit coupling.", "The remaining notes are on the crystal's structure and ground state.", "r²SCAN+rVV10 puts Cu's and Ag's filled d levels too high, so such a compound's gap is typically 0.6 to 1.1 eV too narrow, and can close."], "caution": "Some of these results are doubtful; see the notes after them.", "values": {"largest_longitudinal_e_C_per_m2": 0.17, "largest_longitudinal_d_pC_per_N": 1.7, "largest_shear_d_pC_per_N": 2.6, "size_of_hydrostatic_d_pC_per_N": 1.1, "largest_longitudinal_g_mV_m_per_N": 15.1, "largest_thickness_coupling_k2_percent": 0.2, "largest_shear_thickness_coupling_k2_percent": 0.2, "largest_clamped_film_e31f_C_per_m2": 0.15, "largest_harvesting_figure_GPa": 0.2, "e_C_per_m2": {"e14": -0.08, "e16": 0.08, "e21": 0.14, "e22": 0.05, "e23": 0.02, "e25": -0.08, "e34": -0.02, "e36": -0.04}, "d_pC_per_N": {"d14": -1.9, "d16": 1.9, "d21": 1.1, "d22": -0.1, "d23": 0.1, "d25": -2.4, "d34": -0.5, "d36": -1.1}, "elastic_constants_GPa": {"C11": 103, "C12": 50.5, "C13": 37.5, "C22": 89.2, "C23": 51.5, "C33": 103, "C44": 39.7, "C55": 27.4, "C66": 42.7, "C15": -10.9, "C25": 0.8, "C35": 10.1, "C46": -0.3}}, "structure": {"cell": {"a": 12.885, "b": 5.837, "c": 5.816, "beta": 116.17}, "sites": [["Cu", "4c", 0.113, 0, 0.8357], ["Ga", "4c", 0.1194, 0.4545, 0.3866], ["Te", "2a", 0, 0.7312, 0], ["Te", "4c", 0.2495, 0.7221, 0.7656], ["S", "2b", 0, 0.2252, 0.5]], "relaxed_in": "r²SCAN+rVV10", "starting_structure": "a calculated one, made by putting other elements into a structure from the Materials Project or the Crystallography Open Database and relaxing it with the learned potential PET-OMat"}, "ground_state": {"method": "r²SCAN+rVV10", "program": "dft", "energy_above_hull_meV_per_atom": 29, "magnetic_order": "none"}, "notes_on_the_results": {"notes": ["The longitudinal e is largest in size along (x, y, z) = (−0.71, 0.62, 0.33), at +0.17 C/m². Of that, +0.74 comes from the electrons with the atoms held, and −0.57 from the atoms' shifts.", "A plate's most nearly longitudinal thickness vibration has a coupling k² of up to 0.2%, with the plate's normal along (x, y, z) = (−0.68, 0.64, 0.35). Along it, the static permittivity with the cell held is 12.8, and the stiffness against stretching is 119 GPa. A shear thickness vibration's k² is up to 0.2%, with the normal along (x, y, z) = (−0.90, 0.00, 0.43). Its motion is along (x, y, z) = (0.00, 1.00, 0.00), with an e of 0.11 C/m² in size and a stiffness at zero field of 42.4 GPa. The static permittivity along that normal is 13.2.", "In a film that its substrate holds in the plane, the transverse coefficient e₃₁,f, which is the charge on its faces for a stretch in the plane, is up to 0.15 C/m² in size, with the film's normal along b. With that normal, e₃₁,f is +0.15 C/m² for a stretch along (x, y, z) = (0.90, 0.00, −0.44), against −0.05 for one across that. Of the +0.15, +0.63 comes from the electrons with the atoms held, and −0.48 from the atoms' shifts, to which the vibration at 213 cm⁻¹ (68% Ga and 32% Te, by kinetic energy) gives −0.28. The harvesting figure e₃₁,f²/ε is up to 0.2 GPa, with the normal along b, where the film's relative permittivity is 12.4.", "In size, the largest longitudinal d is 1.7 pC/N, along (x, y, z) = (−0.72, 0.57, 0.39). The largest voltage coefficient g of a plate with electrodes on its faces, which is d over the free crystal's permittivity, both along its normal, is 15.1 mV m/N, along (x, y, z) = (−0.71, 0.58, 0.39). The largest shear coefficient of any cut is 2.6 pC/N in size, with the field along b, and the shear in the plane normal to the field. The hydrostatic coefficient, which is the polarisation that an equal pressure on all sides gives, is 1.1 pC/N in size. For a field along the polar axis, in whichever sense gives the larger result, the least of the three principal strain coefficients is −0.7 pC/N. That is no further from zero than its error of 0.8 pC/N, so its sign isn't settled.", "The electrons' and the atoms' parts largely cancel, so e and the figures that follow from it are rough."]}, "run_times": {"this_property": ["r²SCAN+rVV10 finite-difference Γ-point phonons with their ground state (8 atoms, 135 k-points): 3.4 min on 16 vCPUs (AMD EPYC).", "r²SCAN DFPT permittivity and Born charges with their ground state (8 atoms, 135 k-points, 320-point k-mesh for the density and further k-points of its own for the field's response): 3.1 min on 16 vCPUs (AMD EPYC).", "r²SCAN+rVV10 single point with Berry-phase polarisation, 9 runs (8 atoms, 8×8×8 k-mesh): 58 s to 2.0 min each on 16 vCPUs, summing to 12 min.", "Together these used 5.0 vCPU-hours."]}}